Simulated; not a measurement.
{"formula": "SrTeSe2", "space_group": "Pm", "property": "relaxed structure and formation energy", "method": {"name": "r²SCAN+rVV10", "program": "dft"}, "notes": ["A learned potential took the relaxation's first steps, and DFT finished it. No distortion of lower symmetry was looked for, except any that an order of spins or orbitals brings, so the crystal may be unstable against one.", "The values with spin–orbit coupling rest on a further run, with no atom moved. All the others leave it out.", "The hull is built from a list of measured and predicted phases of these elements, in the same method. Most of those were relaxed by a learned potential and then loosely by DFT, which in a few left the potential's cell as it was.", "A label such as Sr1 counts that element's sites, in the structure's order.", "The formation energy is relative to fcc Sr (ferromagnetic in r²SCAN+rVV10, unlike the real metal; the moments lower that metal by about 8 meV per Sr atom), trigonal Te and trigonal Se.", "Our list of phases has no other structure of this formula, so none was compared.", "Without spin–orbit coupling, a narrow gap in r²SCAN+rVV10 of a compound of Sb, Te, Hg or Tl can be too wide as well as too narrow."], "caution": "Some of these results are doubtful; see the notes after them.", "structure": {"cell": {"a": 4.335, "b": 7.756, "c": 7.356, "beta": 95.55}, "sites": [["Sr", "1a", 0, 0, 0], ["Sr", "1b", 0.0486, 0.5, 0.321], ["Te", "1a", 0.4079, 0, 0.6142], ["Te", "1b", 0.3525, 0.5, 0.9188], ["Se", "2c", 0.0202, 0.2508, 0.6583], ["Se", "2c", 0.5306, 0.2515, 0.1631]], "relaxed_in": "r²SCAN+rVV10", "before_relaxation": {"source": "a calculated one from the Alexandria database", "space_group": "P1", "cell": {"a": 4.267, "b": 7.851, "c": 7.943, "alpha": 79.67, "beta": 77.3, "gamma": 89.91}, "sites": [["Sr", "1a", 0, 0, 0], ["Sr", "1a", 0.1441, 0.5639, 0.6744], ["Te", "1a", 0.3441, 0.9455, 0.3613], ["Te", "1a", 0.6267, 0.4782, 0.0773], ["Se", "1a", 0.5635, 0.7735, 0.8486], ["Se", "1a", 0.5751, 0.282, 0.8353], ["Se", "1a", 0.7655, 0.6828, 0.346], ["Se", "1a", 0.7816, 0.1896, 0.3413]]}}, "values": {"formation_energy_eV_per_atom": -1.155, "energy_above_hull_meV_per_atom": 62, "cohesive_energy_eV_per_atom": 3.62, "band_gap_eV": 0.93, "gap_is_direct": false, "least_direct_gap_eV": 1.1, "density_g_per_cm3": 5.03, "volume_Å3_per_atom": 30.77, "magnetic_order": "none", "formation_energy_with_spin_orbit_eV_per_atom": -1.153, "band_gap_with_spin_orbit_eV": 0.85, "least_direct_gap_with_spin_orbit_eV": 1.02, "dimensions_of_bonding": 3, "is_polar": true, "nearest_neighbours_Å": {"Te–Se": 2.61, "Sr–Se": 3.1}, "neighbours": {"Sr1": "6 Se (2 at 3.14, 2 at 3.16 and 2 at 3.19 Å) and 2 Te at 3.49 and 3.64 Å [2 more Te at 4.23 Å]", "Sr2": "6 Se (2 at 3.10, 2 at 3.15 and 2 at 3.16 Å) and 1 Te at 3.35 Å [1 more Te at 4.02 Å]", "Te1": "2 Se at 2.61 Å (96° apart) and 2 Sr at 3.49 and 3.64 Å", "Te2": "4 Se (2 at 2.70 and 2 at 2.99 Å) and 1 Sr at 3.35 Å", "Se1": "2 Te at 2.61 and 2.99 Å and 2 Sr at 3.16 and 3.19 Å", "Se2": "1 Te at 2.70 Å and 4 Sr at 3.10 to 3.16 Å"}, "lowest_mixture_of_other_formulas": [{"formula": "SrTeSe3", "space_group": "P2_12_12_1", "share_of_atoms": 0.625, "formation_energy_eV_per_atom": -0.992, "structure_is_by_analogy": true}, {"formula": "SrSe", "space_group": "Fm-3m", "share_of_atoms": 0.25, "formation_energy_eV_per_atom": -2.388, "structure_is_from": "the Materials Project"}, {"formula": "Te", "share_of_atoms": 0.125}], "energy_above_that_mixture_meV_per_atom": 62}, "notes_on_the_results": {"notes": ["The crystal's relaxation moved far from the starting structure.", "The crystal's relaxation began in space group P1 with 8 atoms in the primitive cell, and ended within 0.03 Å of the higher symmetry of space group Pm.", "Through its 6 Se, each Sr shares edges with 4 Sr and 3 Te, and corners with 6 Sr (Sr–Se–Sr 179 to 180°) and 2 Te. Through its 2 Se, Te1 shares an edge with 1 Sr, and corners with 2 Sr and 2 Te (Te–Se–Te 107°). Through its 4 Se, Te2 shares edges with 5 Sr, and corners with 2 Sr and 2 Te (Te–Se–Te 107°).", "No moments survive from a start with parallel spins.", "The band gap is indirect, from a point near k = (0, 0.2, 0.5) to a point near k = (0, 0.18, 0). The least direct gap lies at a point near k = (0, 0.13, 0). Here k is in the reciprocal axes of the conventional cell."], "on_the_method": {"known_error": "On compounds with a large volume per atom in our tests, it missed measured formation enthalpies by 0.06 eV per atom and volumes by 1.7% on average. Its competing phases and elements may have used any of our builds. Put on one zero, their energies agreed within 0.13 meV per atom in nine of ten, but about one magnetic run in fifty ended in another state."}}, "run_times": {"relaxation_and_ground_state": ["The learned potential PET-MAD, first guess at the structure, which DFT may not use (8 atoms): 9 s on 4 vCPUs (Intel Xeon).", "r²SCAN+rVV10 single point, 2 runs (8 atoms, 48 k-points): 11 s and 31 s (spin-polarised) on 4 vCPUs.", "r²SCAN+rVV10 relaxation, 3 runs (8 atoms): from 14 s (80 k-points, 5 steps) to 30 s (84 k-points, 17 steps) on 16 vCPUs (AMD EPYC), summing to 64 s.", "r²SCAN+rVV10 single point with band energies, 2 runs (8 atoms, 84 k-points): 14 s (bands at 274 k-points) and 22 s (bands at 68 k-points) on 16 vCPUs (AMD EPYC).", "r²SCAN+rVV10 single point with band energies, 2 runs (8 atoms, 84 k-points): 16 s (bands at 10 k-points) and 31 s (bands at 15 k-points) on 4 vCPUs.", "r²SCAN+rVV10+SOC single point with band energies (8 atoms, 48 k-points, bands at 15 k-points): 15 s on 16 vCPUs (AMD EPYC).", "Together these used 37 vCPU-minutes."]}}